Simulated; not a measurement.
{"formula": "AgTaO3", "space_group": "R-3c", "property": "relaxed structure and ground state", "method": {"name": "r²SCAN", "program": "ABINIT 10.8.3", "in_general": "The crystal is relaxed with density functional theory in ABINIT, a plane-wave PAW code, using r²SCAN, a meta-GGA functional, with spin. DFT starts from a learned potential's guess (PET-MAD or PET-OMat) where that lies near the starting structure, and from the starting structure too where the guess goes far. A few collinear magnetic orders are tried wherever a moment survives, and the relaxation keeps the starting symmetry unless such an order lowers it. All this is at 0 K, for perfectly ordered crystals, without zero-point energy, spin–orbit coupling, a Hubbard U or long-range dispersion forces. ABINIT's PAW files are the JTH set, which was made with PBE.", "caveats": ["With this program's PAW files, the formation energies of some oxides, nitrides and fluorides lay 0.04 to 0.07 eV per atom from another program's in tests."]}, "values": {"volume_Å3_per_atom": 12.11, "density_g_per_cm3": 9.24, "formation_energy_eV_per_atom": -2.223, "band_gap_eV": 2.25, "least_direct_gap_eV": 2.34, "magnetic_order": "none"}, "structure": {"cell": {"a": 5.52, "c": 13.77}, "sites": [["Ag", "6a", 0, 0, 0.25], ["Ta", "6b", 0, 0, 0], ["O", "18e", 0.4416, 0, 0.25]], "relaxed_in": "r²SCAN", "starting_structure": "a measured one from the Crystallography Open Database", "before_relaxation": {"space_group": "R3c", "cell": {"a": 5.528, "c": 13.716}, "sites": [["Ag", "6a", 0, 0, 0], ["Ta", "6a", 0, 0, 0.2492], ["O", "18b", 0.0097, 0.4499, 0.4982]]}}, "measured": ["Measured at an unlisted temperature, in space group R3c: a = 5.528 Å and c = 13.716 Å (Zeitschrift für Kristallographie 177, 53, 1986; COD 8103400). The relaxed volume is 0.1% larger. The relaxed crystal is more symmetric than the measured one: its cell's shape differs by strains of up to 0.4%, and its atoms are displaced by up to 0.05 Å."], "notes_on_the_results": {"notes": ["Relaxed AgTaO₃: space group R-3c, 10 atoms in the primitive cell, 12.11 Å³ per atom, 9.24 g/cm³", "The crystal began in space group R3c with 10 atoms in the primitive cell, and ended within 0.03 Å of this higher symmetry.", "Neighbours: Ag has 9 O (3 at 2.44 and 6 at 2.81 Å) [3 more O at 3.08 Å]. Ta has 6 O at 1.99 Å [TaO₆ octahedron]. O has 2 Ta at 1.99 Å (161° apart) and 3 Ag (1 at 2.44 and 2 at 2.81 Å). The shortest Ag–Ta distance is 3.39 Å, Ag–Ag 3.93 Å and Ta–Ta 3.93 Å.", "Formation energy: −2.223 eV per atom, from fcc Ag (space group Fm-3m), bcc Ta (space group Im-3m) and O₂ molecules.", "Magnetism: no moments survive from a start with parallel spins.", "Band gap (r²SCAN): 2.25 eV, indirect, from a point near k = (0.51, 0, 0.06) to the zone-boundary point k = (0, 0.5, 1). The least direct gap is 2.34 eV, at the zone-boundary point k = (0, 0.5, 1). Here k is in the reciprocal axes of the conventional cell."]}, "run_times": {"this_calculation": ["ABINIT, r²SCAN single point (10 atoms, 50 k-points, spin-polarised, light settings): 95 s on 16 vCPUs (AMD EPYC).", "The learned potential PET-OMat, finite-difference Hessian to precondition DFT's relaxation, 2 runs (10 atoms): 11 to 12 s each on 4 vCPUs (AMD EPYC).", "ABINIT, r²SCAN relaxation, 2 runs (10 atoms): 1.7 min (196 k-points, 1 step) and 7.5 min (50 k-points, 9 steps) on 16 vCPUs (AMD EPYC).", "ABINIT, r²SCAN single point with band energies (10 atoms, 4×4×4 k-mesh, bands at 80 k-points): 2.0 min on 16 vCPUs (AMD EPYC).", "Together these used 3.4 vCPU-hours."]}}